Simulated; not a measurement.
{"formula": "CaTa2O3(PO4)2", "space_group": "C2/c", "property": "Seebeck coefficient against doping and temperature", "of": {"carriers": "holes"}, "method": {"name": "Boltzmann equation at a constant relaxation time, on HSE06's bands with spin–orbit coupling, as our own script fitted them to its levels and r²SCAN's", "program": "The DFT code and BoltzTraP2 26.3.1", "known_error": "In our only tests with gaps over 1 eV in r²SCAN, on three oxides and TiCoSb, whose gaps reach 2.2 eV, it fell short of all 14 measured coefficients, typically by a third. Our checks add no k-points between the lines that a note describes, so a value can occasionally be off by several times what they show, above all where many bands cross near an edge, as in a supercell."}, "notes": ["Each mass is that of one parabolic band with as many holes and the same conductivity or Seebeck coefficient.", "The values without an axis are for grains of all orientations side by side. In so low a symmetry the axes are the conductivity's principal ones, which are found anew at each doping and temperature.", "While one sign of carrier conducts, the coefficient depends on how the relaxation time changes with energy, and not on its length. The second set of values has scattering in proportion to the density of states, which in doped crystals missed measurements by more, nearly always falling short, and sometimes had the wrong sign.", "Doping only moves the Fermi level in the static crystal's bands, which is crude at 10²¹ per cm³. Phonon drag and polarons are left out, and whether the crystal can be so doped or so heated isn't calculated.", "The remaining notes are on the crystal's structure and ground state.", "In a wide-gap oxide of Ti, V, Nb, Ta, Mo or W, the gap in r²SCAN is typically 0 to 15% below the measured edge of absorption, by our tests."], "caution": "Some of these results are doubtful; see the notes after them.", "structure": {"cell": {"a": 14.969, "b": 10.793, "c": 5.225, "beta": 93.75}, "sites": [["Ca", "4e", 0, 0.1057, 0.25], ["Ta", "8f", 0.1245, 0.3795, 0.2329], ["P", "8f", 0.1482, 0.1671, 0.7431], ["O", "4e", 0, 0.3319, 0.25], ["O", "8f", 0.0841, 0.0689, 0.6352], ["O", "8f", 0.1117, 0.4756, 0.9268], ["O", "8f", 0.1199, 0.2154, 0.0045], ["O", "8f", 0.1502, 0.2743, 0.5491], ["O", "8f", 0.244, 0.1149, 0.7868]], "relaxed_in": "r²SCAN", "starting_structure": "a guess, made by putting other elements into another crystal's structure, and relaxing or resizing it with learned potentials"}, "values": {"net_doping_per_cm3": [1e+18, 1e+19, 1e+20, 1e+21], "seebeck_coefficient_microvolt_per_K": {"300 K": [640, 442, 248, 77], "600 K": [736, 538, 341, 158], "900 K": [806, 607, 410, 222]}, "seebeck_coefficient_with_scattering_by_density_of_states_microvolt_per_K": {"300 K": [583, 386, 193, 31], "600 K": [675, 477, 280, 92], "900 K": [737, 539, 341, 149]}, "seebeck_coefficient_by_axis_microvolt_per_K": {"best conducting": {"300 K": [638, 440, 246, 77], "600 K": [730, 532, 334, 150], "900 K": [792, 594, 396, 206]}, "second": {"300 K": [636, 438, 243, 70], "600 K": [746, 548, 352, 178], "900 K": [833, 635, 438, 253]}, "third": {"300 K": [652, 454, 261, 88], "600 K": [739, 541, 343, 155], "900 K": [801, 603, 405, 214]}}, "conductivity_over_relaxation_time_1e18_per_ohm_m_s": {"300 K": [0.0076, 0.076, 0.73, 5.0], "600 K": [0.0043, 0.043, 0.41, 3.3], "900 K": [0.0027, 0.027, 0.27, 2.4]}, "conductivity_over_relaxation_time_by_axis_1e18_per_ohm_m_s": {"best conducting": {"300 K": [0.013, 0.13, 1.2, 8.5], "600 K": [0.0071, 0.071, 0.69, 5.4], "900 K": [0.0044, 0.044, 0.43, 3.7]}, "second": {"300 K": [0.0061, 0.061, 0.59, 3.8], "600 K": [0.0034, 0.034, 0.33, 2.7], "900 K": [0.0024, 0.024, 0.24, 2.1]}, "third": {"300 K": [0.0036, 0.036, 0.35, 2.8], "600 K": [0.0022, 0.022, 0.22, 1.8], "900 K": [0.0014, 0.014, 0.14, 1.2]}}, "fermi_level_below_the_valence_band_top_eV": {"300 K": [-0.13, -0.07, -0.01, 0.08], "600 K": [-0.34, -0.22, -0.1, 0.04], "900 K": [-0.57, -0.39, -0.21, -0.02]}, "conductivity_mass_in_electron_masses": {"300 K": [3.7, 3.7, 3.9, 5.6], "600 K": [6.6, 6.6, 6.8, 8.6], "900 K": [10, 10, 10, 12]}, "seebeck_mass_in_electron_masses": {"300 K": [3.1, 3.1, 3.1, 2.7], "600 K": [3.3, 3.3, 3.3, 3.3], "900 K": [3.7, 3.7, 3.8, 3.9]}, "highest_power_factor_over_relaxation_time_1e10_W_per_m_K2_s": {"300 K": 5.2, "600 K": 8.3, "900 K": 12}, "doping_at_that_power_factor_per_cm3": {"300 K": 3e+20, "600 K": 7e+20, "900 K": 1e+21}, "seebeck_coefficient_at_that_power_factor_microvolt_per_K": {"300 K": 172, "600 K": 180, "900 K": 222}, "gap_of_these_bands_eV": 4.96}, "ground_state": {"method": "r²SCAN", "program": "dft", "energy_above_hull_meV_per_atom": 0, "magnetic_order": "none"}, "notes_on_the_results": {"notes": ["The bands are r²SCAN's, corrected by a fit to HSE06's own levels at 36 k-points. Near the edges the fit misses a point that is left out of it by about 4 meV, on average.", "The bands have a gap of 4.96 eV, against a gap of 3.84 eV in r²SCAN with spin–orbit coupling.", "Within 0.3 eV of their top, the valence bands have maxima at Γ (one valley), at the zone-boundary point k = (1, 0, −0.5) (one valley, 0.17 eV lower), at a point near k = (0.79, 0, 0.39) (2 valleys, 0.20 eV lower) and at a point near k = (0.42, 0, −0.14) (2 valleys, 0.22 eV lower). Here k is in the reciprocal axes of the conventional cell. Valleys with a barrier of under 15 meV between them count as one. Where two bands cross, the interpolation can make the crossing look like a valley.", "The sums count the calculated bands' states within 1.2 eV of the band edges, with BoltzTraP2's limit on the Fermi function's argument (fd._FD_XMAX) set to 60. For the second set, our script finds the mean squared velocity at each energy in bins of 0.005 meV, on up to eight randomly shifted k-meshes.", "BoltzTraP2 interpolated the bands from 1,050 k-points that symmetry leaves distinct, and misses further points near the edges by about 1 meV. The crystal's lattice planes lie up to 8.7 Å apart, so each k-point near a band edge was put on a line of 16 across the zone, at right angles to those planes. As a check, the sums were repeated with lines of half as many, with other random shifts. That changes the given tables of Seebeck coefficients and conductivities by 3% or less, with a coefficient's size taken as at least 86 μV/K and at most 500.", "The highest power factor is sought among the dopings of 10¹⁷ to 10²¹ per cm³ that give the coefficient the carriers' own sign, and leave the Fermi level within 0.5 eV of the gap. At 900 K it is still rising at one of those limits."]}, "run_times": {"this_property": ["r²SCAN+SOC single point with band energies, 7 runs (32 atoms, 30 k-points): from 37 s (bands at 6 k-points) to 95 s (bands at 67 k-points) on 16 vCPUs (Intel Xeon), summing to 8.9 min.", "Gaussian-process model of a hybrid's correction to the bands, 3 runs: 2 to 4 s each on 4 vCPUs (AMD EPYC), summing to 8 s.", "HSE06+SOC single point with band energies, 5 runs (32 atoms, 12 k-points, bands at 6 k-points, light settings): 2.9 to 10 min each on 32 vCPUs (Intel Xeon), summing to 33 min.", "r²SCAN+SOC single point with band energies, 12 runs (32 atoms, 30 k-points): from 2.0 min to 4.7 min (both of those: bands at 66 k-points) on 16 vCPUs (Intel Xeon), summing to 41 min.", "BoltzTraP2, band interpolation and Boltzmann transport, 2 runs (32 atoms, 21 bands): 29 s (492 irreducible k-points) and 35 s (1,050 irreducible k-points) on 4 vCPUs (AMD EPYC).", "BoltzTraP2, band interpolation and search for valleys (32 atoms, 21 bands, 270 irreducible k-points): 4 s on 4 vCPUs (AMD EPYC).", "Together these used 31 vCPU-hours."]}}